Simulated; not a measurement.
{"formula": "CuPS3", "space_group": "P4_2/mnm", "property": "large polarons", "method": {"name": "r²SCAN, by Fröhlich's model and Feynman's solution of it, from the band masses, the Born charges and the vibrations at Γ", "program": "dft", "known_error": "In our tests on six simple semiconductors and halides, the electrons' coupling lay within 20% of the value that follows from measurements in five (listed by Devreese, arXiv:cond-mat/0004497) and was half of it in CuCl (whose measured phonon we took from memory), and holes, edges of d or f bands and compounds of Pb, Bi or Po weren't tested."}, "notes": ["Masses are in electron masses, at the polar phonons' energy from each band edge, and α is the Fröhlich coupling. The model leaves out short-range forces, which can trap a carrier whatever its α.", "Here k is in the reciprocal vectors of the cell that is given.", "The remaining notes are on the crystal's structure and ground state.", "r²SCAN puts Cu's and Ag's filled d levels too high, so such a compound's gap is typically 0.6 to 1.1 eV too narrow, and can close."], "caution": "Some of these results are doubtful; see the notes after them.", "structure": {"cell": {"a": 5.318, "c": 14.903}, "sites": [["Cu", "4d", 0, 0.5, 0.25], ["P", "4e", 0, 0, 0.0957], ["S", "4f", 0.2089, 0.2089, 0], ["S", "8j", 0.2671, 0.2671, 0.3366]], "relaxed_in": "r²SCAN", "starting_structure": "a calculated one from the Materials Project"}, "values": {"electron_frohlich_coupling": 1.14, "electron_polaron_binding_meV": 48, "electron_polaron_mass_m_e": 4.1, "hole_frohlich_coupling": 0.803, "hole_polaron_binding_meV": 33, "hole_polaron_mass_m_e": 2.0, "mean_longitudinal_polar_phonon_meV": 40}, "ground_state": {"method": "r²SCAN", "program": "dft", "energy_above_hull_meV_per_atom": 0, "magnetic_order": "none"}, "notes_on_the_results": {"notes": ["ε∞ is 6.50 and ε₀ is 8.42, and 1/ε∞ − 1/ε₀, as a mean over directions, is 0.0337. The longitudinal polar modes that screen most lie between 11 and 73 meV. One mean stands for them only roughly.", "Electrons, at Z: the conductivity mass is 3.2, and α uses ⟨√m⟩² = 2.9, over 2 bands. Summed over the polar modes, α is 1.14, and with a mean phonon of 42 meV the length √(ħ/2mω) is 5.6 Å. The polaron is bound by 48.0 meV, and its mass is 4.1. With the band's anisotropy, the coupling adds to the polaron's mass, to first order, as α = 1.30 would in a round band. By direction and band, the masses run from about 1.4 to 12 or more, so one mass stands for them only roughly. So heavy a carrier, with so short a length, may really be a small polaron, which this model doesn't describe.", "Holes, at a point near k = (0.39, 0.39, 0): the conductivity mass is 1.7, and α uses ⟨√m⟩² = 1.5. Summed over the polar modes, α is 0.80, and with a mean phonon of 41 meV the length √(ħ/2mω) is 8.0 Å. The polaron is bound by 33.3 meV, and its mass is 2.0. Another valley at Z, 0.11 eV further from the gap, is left out.", "Each band within 0.12 eV of an edge is calculated out to 0.4 Å⁻¹ from it, and interpolated smoothly between the calculated directions. The conductivity mass is from the carriers' mean squared speed in those bands, by Boltzmann's weights. Their kT is set to two fifths of the phonons' energy, so that a parabolic band's current would be carried at that energy.", "For the coupling and the range of masses, a band is taken as a parabola in each direction, which understates α and the polaron's mass where it flattens further out. Where it doesn't reach the phonons' energy, the parabola is fitted where it comes nearest to that, and is rough. In the coupling, a split-off band counts by its Boltzmann factor at 300 K, or is left out if it's over 0.04 eV away and flat in some direction. A polaron's mass is the conductivity mass times the factor that Feynman's whole solution gives for the ellipsoid that best fits its band.", "With so narrow a calculated gap, ε∞ and a light band's mass can be far off, and the polarons' values with them."]}, "run_times": {"this_property": ["r²SCAN DFPT Γ-point phonons, permittivity and Born charges with their ground state (20 atoms, 36 k-points, 36-point k-mesh for the density and further k-points of its own for the field's response): 57 s on 16 vCPUs (AMD EPYC).", "r²SCAN single point with band energies, 2 runs (20 atoms, 32 k-points): 12 s (bands at 91 k-points) and 14 s (bands at 49 k-points) on 16 vCPUs (AMD EPYC).", "r²SCAN single point with band energies, 3 runs (20 atoms, 32 k-points, bands at 3 k-points): 7 to 8 s each on 4 vCPUs (AMD EPYC), summing to 23 s.", "Together these used 24 vCPU-minutes."]}}